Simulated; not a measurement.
{"material": "amorphous SiO₂/largely crystalline HfO₂ with an oxide layer of 50% Gd and 50% Sc, at 3.6×10¹⁴ cations/cm²", "family": "thinner and thicker dipole layers between amorphous silica and largely crystalline hafnia", "design": {"dopant": "Gd", "codopant": "Sc", "share": 50, "cations": 4}, "added_cations_1e14_per_cm2": {"Gd": 1.81, "Sc": 1.81}, "method": "Learned potentials made this structure. NEP89 quenched the two films, and PET-MAD relaxed them, and then, with every mass set to 25 u, melted the middle of the stack at 5000 K, held it at 3200 K for 4.5 ps, cooled it to 1400 K in 9 ps and then to 100 K, and relaxed it. r²SCAN in VASP at 420 eV (PAW, Γ point, dipole correction) then relaxed it for up to 12 steps, towards 0.12 eV/Å. Atoms tagged 0 stayed where the potentials put them, and those tagged 2 moved as one body. A threshold shift is the vacuum step of a blank, which is the same stack with a layer of HfO₂, less this stack's. The learned potential is poor for open 4f shells, so it melted Y in place of Gd, and only the DFT relaxation tells the two apart. There Gd is trivalent, with its 4f electrons held in the core, so their levels are left out of the gap. Our DFT code has no PAW file of Eu, Gd or Yb with 4f in the core, so VASP calculated these cells. The undoped ones are our DFT code's. The blank's layer has as many cations as this one. What HSE06 adds to the blank is taken from a blank with eight. No cell was tested for whether bonds still join the silica to the hafnia.", "check_against_measurements": "At this dose the method failed its check. With La, Al and Y, mean shifts from the blank were 0.165 V off, where predicting no shift gives 0.166, though the three came out in the measured order. From the stack with no layer, which wasn't the check's zero, they were 0.05 V off. The measured values were interpolated or scaled from other doses, and the other elements and quantities are unchecked at this one. Measured with Gd alone, in other stacks: about −0.35 V from a cap of unknown dose, though +0.11 V without the gate's silicon overlayer (Caraveo-Frescas et al., Applied Physics Letters, 2012). Measured with Sc alone, in other stacks: −0.05 V for a whole film of its oxide, with fixed charge taken out (Adachi et al., ECS Transactions 11(4), 157, 2007).", "limits": "There is no silicon channel, gate metal or fixed charge, and the layer was put at the interface by hand. The potentials have no explicit long-range electrostatics. PET-MAD's energies favour large dipoles more than r²SCAN's do, so it probably exaggerates differences between layers. The slab's free faces can set its gap. The melt's height is fixed by an assumed volume for each oxide, which the added thickness mostly repeats.", "note": "This is one small glass. Its step scatters from glass to glass by 0.6 to 1.2 V, depending on the layer, so only the mean of many is a prediction. A state's shares are of its weight inside VASP's PAW spheres, and another division would give other shares.", "zero_of_the_shifts": "The blank only adds HfO₂ to HfO₂, which should shift nothing, yet its vacuum step lies 0.21 ± 0.05 V from that of the stack with no layer, for an unknown cause. So the zero of these shifts is unsure by about that much, and those from the blank were mostly more negative than the measured ones. This layer's mean shift is negative from the blank and positive from the stack with no layer, so the calculation doesn't show which way it moves a threshold.", "threshold_shift_of_all_cells_V": {"mean": -0.132, "standard_error": 0.083, "cells": 128, "mean_from_the_stack_with_no_layer": 0.081}, "r2SCAN": {"vacuum_step_hafnia_less_silica_eV": -1.188, "slab_gap_eV": 4.273, "highest_filled_state_shares": {"O": 0.9, "Si": 0.0, "Hf": 0.07, "Gd": 0.03, "Sc": 0.0}, "lowest_empty_state_shares": {"O": 0.15, "Si": 0.0, "Hf": 0.84, "Gd": 0.0, "Sc": 0.0}, "threshold_shift_V": -0.183, "largest_force_left_eV_per_angstrom": 0.115, "dopants": {"Gd": {"effective_coordination_number": 5.83, "oxygen_bond_angstrom": 2.335, "share_of_its_oxygens_on_Si": 0.36, "share_of_its_oxygens_on_Hf": 0.73}, "Sc": {"effective_coordination_number": 4.69, "oxygen_bond_angstrom": 2.05, "share_of_its_oxygens_on_Si": 0.3, "share_of_its_oxygens_on_Hf": 0.8}}, "Si_O_Si_bridges": 43, "oxygens_on_one_Si": 10, "O_O_bonds": 0}, "structure_from_the_learned_potentials": {"cell_angstrom": [10.5, 10.5, 28.0], "elements": "O O O O O O O O O Si O O Si Si O Si Si Si O O O O O O O Si O O O O O Si O O O O O O O O O O Si Si Si O Si O O O Si O O O Si Si O O Si Si Si O Si O Si Si O O Si O Si Si O Hf O O O O O O O Hf Hf O O O Hf Hf O Hf O O O Hf Hf O Hf O O O Hf O O O O O O Hf O O O O Hf O O Hf O Hf Hf O O O O Hf O Hf O O O O O Hf O Hf Hf O Hf Hf O Hf O Hf O O O O O Gd Sc O Gd O O Sc", "tags": "1001000100101011101011011101100011011110001100100000001011101111101100002221211212211121211222111111121212112122211111221221121112222212212221221111111111", "positions_angstrom": [[1.689, 1.588, 10.853], [7.977, 2.748, 7.008], [0.426, 9.484, 7.591], [9.727, 0.826, 15.335], [2.584, 2.646, 5.881], [4.185, 0.449, 6.342], [9.515, 9.741, 5.404], [1.757, 5.528, 10.111], [2.039, 4.202, 7.907], [7.746, 1.691, 8.204], [3.092, 9.704, 12.636], [6.371, 1.012, 7.747], [2.436, 0.734, 9.641], [0.568, 9.525, 5.964], [5.859, 4.468, 12.822], [5.292, 5.039, 9.785], [1.628, 5.958, 11.671], [9.56, 9.828, 8.378], [6.397, 10.245, 10.389], [1.297, 8.131, 5.467], [8.652, 6.247, 10.179], [4.066, 0.701, 9.822], [8.597, 4.931, 5.767], [9.161, 8.184, 12.039], [7.584, 2.064, 9.782], [0.928, 1.266, 12.332], [0.085, 3.268, 6.379], [7.942, 5.983, 12.616], [5.807, 6.14, 10.865], [8.351, 9.051, 7.623], [9.152, 0.88, 8.208], [5.559, 10.349, 7.0], [1.89, 1.265, 13.708], [0.049, 5.929, 12.011], [2.138, 6.81, 7.642], [2.037, 9.684, 10.059], [9.668, 9.462, 9.918], [6.264, 1.904, 11.971], [4.153, 2.574, 13.057], [9.245, 4.48, 8.351], [2.243, 1.184, 8.033], [7.773, 6.522, 7.718], [9.117, 6.595, 11.697], [2.847, 8.899, 11.264], [9.147, 3.828, 6.842], [1.614, 5.299, 5.584], [5.205, 3.205, 12.043], [8.038, 7.598, 5.381], [1.598, 0.23, 5.631], [6.657, 4.666, 8.978], [1.607, 3.85, 6.389], [4.051, 5.562, 8.901], [10.165, 6.702, 6.747], [6.602, 9.758, 5.86], [7.187, 1.026, 10.957], [1.216, 6.734, 6.307], [0.347, 10.222, 12.198], [5.575, 7.048, 13.304], [4.982, 9.838, 9.745], [2.69, 1.112, 6.464], [6.338, 5.975, 12.409], [2.193, 7.492, 11.708], [9.504, 9.663, 11.508], [4.31, 8.644, 10.591], [1.119, 7.568, 15.38], [8.066, 5.465, 8.898], [4.789, 3.688, 10.563], [8.357, 0.294, 11.804], [8.619, 6.443, 6.345], [5.19, 9.317, 8.232], [2.451, 5.576, 8.655], [8.099, 9.102, 6.011], [5.547, 3.964, 20.802], [4.077, 7.465, 22.189], [2.781, 2.218, 22.564], [4.204, 7.788, 17.295], [5.224, 9.214, 22.614], [6.851, 5.778, 18.922], [9.751, 1.086, 18.11], [8.076, 3.966, 20.612], [6.311, 4.046, 17.118], [6.663, 5.714, 21.092], [1.413, 2.218, 21.089], [7.092, 2.217, 18.864], [0.419, 3.81, 14.767], [1.512, 5.666, 19.036], [1.414, 9.216, 21.087], [0.119, 5.014, 16.377], [10.475, 2.214, 22.616], [2.782, 0.624, 18.484], [6.748, 7.421, 16.817], [2.782, 9.219, 22.561], [2.78, 5.721, 22.563], [4.077, 0.464, 22.192], [7.98, 4.135, 18.268], [1.595, 2.232, 18.998], [2.646, 3.973, 18.545], [4.606, 0.16, 17.943], [7.409, 2.388, 14.463], [10.2, 2.233, 12.682], [2.64, 9.974, 14.565], [2.827, 7.466, 20.604], [2.033, 0.385, 16.577], [5.222, 5.714, 22.614], [1.353, 7.112, 16.924], [8.031, 5.717, 22.568], [4.433, 2.261, 15.678], [5.524, 2.077, 17.314], [0.297, 3.967, 20.802], [6.869, 9.147, 18.95], [0.298, 7.467, 20.801], [10.475, 9.216, 22.614], [9.328, 7.466, 22.194], [4.562, 9.94, 15.114], [3.985, 5.548, 18.429], [5.318, 5.913, 17.019], [9.165, 9.072, 17.663], [0.039, 10.368, 16.763], [4.076, 3.964, 22.192], [8.077, 0.466, 20.61], [9.242, 5.828, 17.896], [8.033, 2.218, 22.569], [8.078, 7.465, 20.61], [9.345, 2.524, 14.538], [6.826, 0.503, 16.765], [6.664, 2.216, 21.094], [1.882, 9.248, 18.883], [0.687, 9.114, 15.197], [4.231, 5.37, 15.415], [2.827, 0.467, 20.606], [5.549, 0.466, 20.802], [9.33, 0.465, 22.193], [0.298, 0.466, 20.798], [1.412, 5.718, 21.088], [2.644, 7.318, 18.462], [5.224, 2.215, 22.619], [6.665, 9.216, 21.092], [8.012, 0.34, 18.461], [5.551, 7.465, 20.801], [9.327, 3.966, 22.196], [8.033, 9.219, 22.567], [8.071, 7.466, 18.348], [2.824, 3.966, 20.608], [10.474, 5.716, 22.617], [2.531, 5.185, 12.804], [9.109, 3.629, 16.635], [2.577, 7.797, 14.639], [2.664, 3.366, 14.619], [5.536, 9.258, 16.877], [1.925, 4.164, 16.704], [5.685, 1.261, 14.207], [0.085, 6.443, 14.931], [4.052, 2.513, 18.528], [3.819, 6.453, 13.85]]}, "structure_after_r2SCAN": {"cell_angstrom": [10.5, 10.5, 28.0], "elements": "O O O O O O O O O Si O O Si Si O Si Si Si O O O O O O O Si O O O O O Si O O O O O O O O O O Si Si Si O Si O O O Si O O O Si Si O O Si Si Si O Si O Si Si O O Si O Si Si O Hf O O O O O O O Hf Hf O O O Hf Hf O Hf O O O Hf Hf O Hf O O O Hf O O O O O O Hf O O O O Hf O O Hf O Hf Hf O O O O Hf O Hf O O O O O Hf O Hf Hf O Hf Hf O Hf O Hf O O O O O Gd Sc O Gd O O Sc", "tags": "1001000100101011101011011101100011011110001100100000001011101111101100002221211212211121211222111111121212112122211111221221121112222212212221221111111111", "positions_angstrom": [[1.589, 1.601, 10.784], [7.977, 2.748, 7.008], [0.426, 9.484, 7.591], [9.5, 0.944, 15.195], [2.584, 2.646, 5.881], [4.185, 0.449, 6.342], [9.515, 9.741, 5.404], [1.699, 5.551, 10.077], [2.039, 4.202, 7.907], [7.746, 1.691, 8.204], [2.976, 9.764, 12.603], [6.371, 1.012, 7.747], [2.398, 0.739, 9.627], [0.568, 9.525, 5.964], [5.796, 4.454, 12.772], [5.289, 5.042, 9.772], [1.538, 5.998, 11.617], [9.56, 9.828, 8.378], [6.381, 10.243, 10.352], [1.297, 8.131, 5.467], [8.591, 6.249, 10.194], [4.028, 0.698, 9.828], [8.597, 4.931, 5.767], [9.029, 8.217, 12.04], [7.571, 2.071, 9.777], [0.774, 1.331, 12.234], [0.085, 3.268, 6.379], [7.847, 6.006, 12.641], [5.762, 6.15, 10.857], [8.351, 9.051, 7.623], [9.152, 0.88, 8.208], [5.559, 10.349, 7.0], [1.707, 1.36, 13.613], [-0.024, 6.02, 11.976], [2.138, 6.81, 7.642], [1.994, 9.685, 10.024], [9.628, 9.458, 9.918], [6.137, 1.882, 11.905], [3.998, 2.61, 12.938], [9.245, 4.48, 8.351], [2.243, 1.184, 8.033], [7.773, 6.522, 7.718], [9.01, 6.628, 11.714], [2.803, 8.934, 11.245], [9.147, 3.828, 6.842], [1.614, 5.299, 5.584], [5.12, 3.207, 11.992], [8.038, 7.598, 5.381], [1.598, 0.23, 5.631], [6.657, 4.666, 8.978], [1.607, 3.85, 6.389], [4.051, 5.562, 8.901], [10.165, 6.702, 6.747], [6.602, 9.758, 5.86], [7.126, 1.04, 10.941], [1.216, 6.734, 6.307], [0.258, 10.254, 12.177], [5.436, 7.054, 13.277], [4.957, 9.842, 9.74], [2.69, 1.112, 6.464], [6.239, 5.978, 12.417], [2.201, 7.494, 11.684], [9.412, 9.678, 11.501], [4.28, 8.666, 10.607], [0.729, 7.656, 15.205], [8.066, 5.465, 8.898], [4.749, 3.689, 10.503], [8.278, 0.31, 11.802], [8.619, 6.443, 6.345], [5.19, 9.317, 8.232], [2.451, 5.576, 8.655], [8.099, 9.102, 6.011], [5.145, 4.045, 20.605], [3.676, 7.546, 21.992], [2.38, 2.299, 22.367], [3.828, 7.867, 17.2], [4.822, 9.295, 22.418], [6.455, 5.875, 18.745], [9.365, 1.166, 17.946], [7.675, 4.047, 20.415], [5.935, 4.132, 16.975], [6.262, 5.795, 20.896], [1.011, 2.298, 20.892], [6.717, 2.298, 18.692], [0.081, 3.953, 14.596], [1.095, 5.743, 18.852], [1.012, 9.297, 20.89], [-0.249, 5.115, 16.189], [10.073, 2.295, 22.419], [2.424, 0.728, 18.322], [6.368, 7.502, 16.663], [2.381, 9.3, 22.365], [2.379, 5.801, 22.366], [3.675, 0.545, 21.995], [7.607, 4.227, 18.076], [1.198, 2.31, 18.816], [2.229, 4.057, 18.367], [4.262, 0.283, 17.845], [7.172, 2.432, 14.319], [10.029, 2.294, 12.53], [2.306, 10.045, 14.485], [2.426, 7.547, 20.408], [1.692, 0.466, 16.439], [4.82, 5.795, 22.418], [0.983, 7.158, 16.735], [7.63, 5.798, 22.371], [4.15, 2.325, 15.531], [5.153, 2.166, 17.196], [-0.105, 4.048, 20.606], [6.477, 9.236, 18.763], [-0.104, 7.548, 20.605], [10.074, 9.297, 22.418], [8.926, 7.547, 21.998], [4.188, 9.954, 15.078], [3.566, 5.621, 18.27], [4.955, 6.005, 16.928], [8.769, 9.163, 17.491], [-0.302, 10.442, 16.648], [3.674, 4.044, 21.996], [7.676, 0.547, 20.413], [8.83, 5.93, 17.705], [7.632, 2.299, 22.372], [7.677, 7.546, 20.413], [9.086, 2.605, 14.362], [6.452, 0.607, 16.576], [6.263, 2.297, 20.898], [1.464, 9.334, 18.685], [0.328, 9.213, 15.077], [3.912, 5.486, 15.294], [2.425, 0.547, 20.409], [5.147, 0.547, 20.605], [8.928, 0.546, 21.996], [-0.103, 0.547, 20.601], [1.011, 5.798, 20.892], [2.239, 7.389, 18.289], [4.822, 2.296, 22.422], [6.263, 9.296, 20.895], [7.635, 0.424, 18.277], [5.149, 7.546, 20.604], [8.925, 4.046, 21.999], [7.631, 9.299, 22.37], [7.692, 7.553, 18.169], [2.423, 4.047, 20.411], [10.073, 5.797, 22.42], [2.4, 5.211, 12.762], [8.766, 3.721, 16.485], [2.198, 7.877, 14.49], [2.438, 3.497, 14.468], [5.182, 9.331, 16.795], [1.563, 4.276, 16.531], [5.458, 1.212, 14.139], [-0.348, 6.568, 14.765], [3.631, 2.616, 18.33], [3.592, 6.63, 13.74]]}, "run_times": ["melt and quench of 2 cells with the learned potential PET-MAD, 64 runs (154 atoms): 2,725 to 5,747 s each on 4 vCPUs (AMD EPYC, Intel Xeon).", "r²SCAN relaxation in VASP, 128 runs (154 atoms): 889 to 4,118 s each on 16 vCPUs (AMD EPYC, Intel Xeon).", "HSE06 single point in VASP, 4 runs (154 atoms): 1,072 to 1,148 s each on 16 vCPUs (AMD EPYC, Intel Xeon)."]}